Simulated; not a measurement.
{"formula": "MnFe14Co", "space_group": "Cmmm", "property": "magnetic ground state among collinear orders", "method": {"name": "r²SCAN", "program": "dft", "known_error": "On metals of V to Ni other than oxides and halides in our tests, it told rightly whether a magnet has a net moment or is an antiferromagnet in 82 of 96, made strong magnets' net moments 14% too large on average, and gave moments to 13 of 22 that have no magnetic order. Its competing phases and elements may have used one too. Put on one zero, their energies agreed within 0.13 meV per atom in nine of ten, but about one magnetic run in fifty ended in another state."}, "notes": ["The moments are spins alone, and a site's is that within a sphere whose radius is about 0.4 of its atom's shortest bond.", "A label such as Fe1 counts that element's sites, in the structure's order.", "Moments that are too large can reverse the polarisation's sign, as they do in iron.", "r²SCAN puts the magnetic metals Cr, Fe and Co too low in energy beside many of their compounds, so one that has been made can seem unstable, most of all where that element is among its competing phases.", "In our tests r²SCAN made most magnetic metals' net moments too large, a few by over half. A weak moment can be several times too large, and even a large one may not be real."], "caution": "Some of these results are doubtful; see the notes after them.", "values": {"magnetic_order": "ferromagnetic", "kind_of_order_is_decided_in_this_method": true, "net_moment_μB_per_formula_unit": 42.63, "magnetisation_T": 2.62, "site_moments_μB": {"Mn": 3.37, "Fe1": 2.73, "Fe2": 2.84, "Fe3": 2.89, "Fe4": 2.83, "Fe5": 2.79, "Fe6": 2.86, "Co": 1.95}, "spin_polarisation_at_fermi_level_percent": -58, "list_of_orders": [{"order": "parallel spins", "energy_meV_per_magnetic_atom": 0}, {"order": "Fe and Co opposed to Mn (spins opposed in none of the Fe1–Fe6 pairs at 2.45 Å, none of the Co–Fe6 pairs at 2.47 Å, all of the Fe3–Mn pairs at 2.49 Å and none of the Fe2–Fe4 pairs at 2.49 Å)", "energy_meV_per_magnetic_atom": 9.7}, {"order": "parallel spins on Mn, Fe2, Fe3, Fe4, Fe5, Fe6 and Co with Fe1 opposed", "energy_meV_per_magnetic_atom": 79}, {"order": "spins opposed in all of the Fe1–Fe6 pairs at 2.45 Å, none of the Co–Fe6 pairs at 2.47 Å, none of the Fe3–Mn pairs at 2.49 Å and all of the Fe2–Fe4 pairs at 2.49 Å", "energy_meV_per_magnetic_atom": 163}]}, "structure": {"cell": {"a": 5.767, "b": 8.129, "c": 8.106}, "sites": [["Mn", "2a", 0, 0, 0], ["Fe", "2c", 0.5, 0, 0.5], ["Fe", "2d", 0, 0, 0.5], ["Fe", "4e", 0.25, 0.25, 0], ["Fe", "4f", 0.25, 0.25, 0.5], ["Fe", "8n", 0, 0.2443, 0.2492], ["Fe", "8o", 0.2581, 0, 0.2517], ["Co", "2b", 0.5, 0, 0]], "relaxed_in": "r²SCAN", "starting_structure": "a calculated one from the Alexandria database"}, "ground_state": {"method": "r²SCAN", "program": "dft", "energy_above_hull_meV_per_atom": 41}, "notes_on_the_results": {"notes": ["By their coarse meshes of k-points, the list's energies can be several meV off.", "The polarisation is averaged over about 0.1 eV, and is negative since it favours the minority spin.", "This is the lowest state found from 47 collinear starts. The list's distances and energies, per Mn or Fe or Co atom, are from rougher runs with fewer k-points, on the structure relaxed from parallel spins. With the two compared states relaxed and with the full k-points, the best other state lies 10.2 meV per Mn or Fe or Co atom higher. The list leaves out further states, from +132 up."]}}